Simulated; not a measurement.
{"material": "amorphous Y₂O₃", "defect": "interstitial Ag", "method": "These results are calculated by density functional theory, in the hybrid HSE06 unless a key names another functional. The film is modelled by 6 periodic cells, with no surface, which were chosen from 12 for a low energy and a wide gap. First the learned potential PET-MAD-S 1.6 quenched them from the melt at about 600 K/ps, with springs to keep hot anions from pairing. r²SCAN then aged each by keeping whichever of over 100 local disturbances lowered it, and r²SCAN+rVV10 relaxed it to zero stress. Plain r²SCAN then relaxed its atoms once more. Each site is a random hollow of a cell. The film only relaxes about the defect, and isn't melted or annealed with it, so an impurity that was there during growth may be bonded otherwise. The search can move the defect by a bond or more, and to another place at each charge. Our plane-wave PAW DFT code relaxed each charge at fixed volume and spin, first in r²SCAN (500 eV) from distorted starts and from the neighbouring charges' structures, and then in HSE06 (450 eV) from the best of those, at the k-point (¼, ¼, ¼), with Γ too for the band edges. Spin–orbit coupling and zero-point motion are left out. Charged cells have Kumagai and Oba's correction, and vertical levels that of Gake et al., both in our own code, with the film's dielectric constants from perturbation theory in r²SCAN, at Γ in one to three of its cells.", "known_error": "In our tests, mostly on vacancies, H and main-group guests in oxides and nitrides, a site's thermodynamic level in HSE06 moved by 0.05 eV in VASP at the same structures (root mean square), by 0.2 in a cell four times as large, and by 0.2 with 60% more starts, which moved a mean of six sites by 0.1. Most hardly moved, and a few by 1 eV or more. Those starts moved HSE06's vertical levels by 0.4 eV, and formation energies in both HSE06 and r²SCAN by 0.2, apart from two sites in Si₃N₄. Where we compared them, HSE06's gaps of such cells lay from about 1.5 eV under measured ones (SiO₂ and AlN) to about 1 over (Nb₂O₅), so whether a level near an edge is in a real film's gap isn't settled.", "check_against_measurements": "In HSE06, eleven vertical levels in amorphous oxides were 0.9 eV from measured absorption, photoemission and detrapping energies (root mean square), which misses our bar of 0.6, though an absorption also has the attraction that these leave out. The error in a change was 1.2 eV, against 2.1 for predicting none. HSE06's thermodynamic levels in two silicate glasses failed against redox potentials in melts: under 80% of pairs were in order, and changes were worse than predicting none. A melt compensates each charge and these cells don't, and the errors follow the defect's charge, by about 1 eV for each unit.", "definitions": "A level is the Fermi level at which two relaxed charges are equal in energy, whatever barrier lies between them. A vertical level keeps the atoms of its first charge, and has no attraction between electron and hole. Each method's edges are its own highest filled and lowest empty levels of the same cell with nothing added. They can be tail states, and they and the film's own traps can lie on the miscoordinated atoms that a fast quench leaves. U is the level at which a charge gains an electron less that at which it loses one. It is given only at sites where every carrier is on or beside the defect, and the spin on the Ag changes in both steps with no bond between anions made or broken, so its mean needn't be the difference of the mean levels. A carrier counts as spread if under about half of it lies in a sphere of 15 atoms' volume. So small a cell can't hold a shallow, hydrogen-like state. A state with no unpaired electron is spin-restricted. Each method has its own state of each charge, which is the lowest that it found, except that one with a spread carrier has to be 0.7 eV lower to count, and one with a carrier trapped elsewhere 0.5 eV. Charges that weren't tried can be lower, as the film itself can trap further carriers. A bond is any contact within 0.45 Å of the covalent radii's sum that no third atom bridges at over 80°. Formation energies have the Fermi level at the method's own valence edge, and exchange atoms with fcc Ag. They leave out what the glass itself gained, where undoing the defect shows a gain. If the Ag held all the change, its formal valence would be the charge. An atom's spin or share is that in its Voronoi cell.", "charges_tried": ["+3", "+2", "+1", "0", "−1"], "site": "2 of 6", "place_angstrom": [9.62, 10.64, 3.58], "the_host_cells_atoms_by_number_of_bonds_in_r2scan": {"O": {"3": 4, "4": 47, "5": 11, "6": 1}, "Y": {"5": 3, "6": 27, "7": 12}}, "structure_before_relaxing_made_from_the_r2scan_host": {"lattice_angstrom": [[11.455, 0.092, 0.089], [0.092, 11.572, -0.126], [0.09, -0.124, 11.455]], "positions_angstrom": {"O1": [4.15, 7.59, 1.45], "O2": [3.32, 0.15, 6.39], "O3": [8.5, 4.75, 6.51], "O4": [3.83, 10.41, 1.2], "O5": [8.92, -0.12, 9.25], "O6": [6.04, 8.79, 7.03], "O7": [9.26, 0.54, 0.74], "O8": [3.21, 8.21, 4.24], "O9": [7.37, 13.41, 3.68], "O10": [1.26, 9.61, 11.35], "O11": [6.5, 11.57, 6.21], "O12": [5.16, 11.05, 3.72], "O13": [8.3, 5.73, 9.24], "O14": [3.01, 2.7, 5.67], "O15": [9.29, 10.28, 6.3], "O16": [1.17, 6.9, 1.52], "O17": [6.45, 7.54, 3.89], "O18": [9.6, 9.3, 11.13], "O19": [0.4, 8.62, 5.49], "O20": [8.01, 2.88, 9.54], "O21": [9.29, 7.41, 6.0], "O22": [3.98, 9.68, 9.86], "O23": [5.86, 2.96, 6.08], "O24": [5.26, 3.22, 8.71], "O25": [3.63, 4.9, 2.21], "O26": [6.92, 2.19, 1.05], "O27": [11.32, 3.53, 6.54], "O28": [2.97, 9.13, 7.36], "O29": [8.6, 8.38, 8.49], "O30": [8.04, 9.95, 3.77], "O31": [5.69, 5.8, 7.68], "O32": [11.65, 6.33, 7.05], "O33": [6.07, 7.44, 9.97], "O34": [3.59, 5.32, 4.93], "O35": [9.76, 6.69, 3.42], "O36": [2.46, 3.6, 8.33], "O37": [0.7, 0.8, 0.2], "O38": [7.3, 8.3, 1.05], "O39": [4.67, 4.47, 11.12], "O40": [4.44, 2.32, 3.11], "O41": [-0.59, 4.27, 9.55], "O42": [10.25, 3.59, 0.99], "O43": [6.17, 0.18, 9.04], "O44": [7.22, 5.12, 11.94], "O45": [0.8, 5.19, 4.1], "O46": [1.7, 10.59, 3.31], "O47": [2.89, 6.92, 9.91], "O48": [2.9, 0.8, 9.14], "O49": [0.15, 7.43, 9.55], "O50": [6.61, 10.89, 0.46], "O51": [6.46, 4.93, 3.2], "O52": [9.55, 3.8, 3.85], "O53": [9.9, 0.8, 3.59], "O54": [0.5, 0.48, 5.97], "O55": [8.9, 1.73, 6.65], "O56": [0.16, 10.06, 8.44], "O57": [1.88, 4.11, 11.0], "O58": [9.65, 6.49, 0.62], "O59": [10.59, 9.57, 2.28], "O60": [4.03, 1.57, 0.29], "O61": [0.95, 2.18, 3.07], "O62": [2.92, 6.2, 7.37], "O63": [-0.2, 1.56, 8.88], "Y64": [9.75, 3.48, 7.99], "Y65": [6.03, 9.42, 4.78], "Y66": [4.6, 6.49, 3.45], "Y67": [7.4, 3.78, 4.8], "Y68": [0.33, 2.67, 10.79], "Y69": [7.76, 6.56, 2.3], "Y70": [6.23, 4.97, 9.73], "Y71": [1.9, -1.37, 5.56], "Y72": [1.86, 8.81, 9.34], "Y73": [5.47, 3.79, 1.54], "Y74": [1.27, 5.49, 8.82], "Y75": [7.63, 10.21, 7.83], "Y76": [5.14, 0.53, 1.92], "Y77": [10.67, 8.26, 7.6], "Y78": [8.28, 7.58, 10.51], "Y79": [7.5, 0.82, 10.76], "Y80": [4.35, 10.89, 8.0], "Y81": [6.79, 1.95, 7.79], "Y82": [10.51, 11.75, 7.42], "Y83": [4.1, 4.32, 6.89], "Y84": [-0.35, 5.28, 2.22], "Y85": [9.95, 8.81, 4.38], "Y86": [8.99, 4.65, -0.48], "Y87": [1.83, 1.78, 7.3], "Y88": [1.93, 6.74, 5.53], "Y89": [11.24, 8.05, 11.92], "Y90": [11.06, 2.31, 4.8], "Y91": [4.47, 7.55, 8.27], "Y92": [2.95, 5.94, 0.39], "Y93": [11.67, 0.2, 2.39], "Y94": [2.51, 8.91, 2.22], "Y95": [10.78, 11.05, 10.46], "Y96": [3.64, 2.83, 10.08], "Y97": [8.29, 11.86, 4.87], "Y98": [7.64, 6.74, 7.28], "Y99": [2.63, 3.6, 3.69], "Y100": [5.28, 8.99, 0.15], "Y101": [8.83, 2.24, 2.2], "Y102": [10.34, 5.51, 5.44], "Y103": [4.73, 1.3, 5.06], "Y104": [2.81, -0.21, 11.18], "Y105": [8.48, 10.14, 1.53], "Ag106": [9.62, 10.64, 3.58]}}, "gap_in_hse06_ev": 5.22, "gap_in_r2scan_ev": 4.22, "levels": [{"charges": "+3/+2", "above_valence_edge_in_hse06_ev": 1.14, "below_conduction_edge_in_hse06_ev": 4.09, "above_valence_edge_in_r2scan_ev": 0.56}, {"charges": "+2/+1", "above_valence_edge_in_hse06_ev": 1.26, "below_conduction_edge_in_hse06_ev": 3.97, "above_valence_edge_in_r2scan_ev": 0.66}, {"charges": "+1/0", "above_valence_edge_in_hse06_ev": 3.92, "below_conduction_edge_in_hse06_ev": 1.3, "above_valence_edge_in_r2scan_ev": 2.91}, {"charges": "0/−1", "above_valence_edge_in_hse06_ev": 2.83, "below_conduction_edge_in_hse06_ev": 2.39, "above_valence_edge_in_r2scan_ev": 2.06}, {"charges": "+1/−1", "above_valence_edge_in_hse06_ev": 3.38, "below_conduction_edge_in_hse06_ev": 1.84, "above_valence_edge_in_r2scan_ev": 2.49}], "vertical_levels": [{"from_charge": "+3", "to_charge": "+2", "above_valence_edge_in_hse06_ev": 2.52, "below_conduction_edge_in_hse06_ev": 2.7}, {"from_charge": "+2", "to_charge": "+3", "above_valence_edge_in_hse06_ev": -0.25, "below_conduction_edge_in_hse06_ev": 5.47, "notes_on_hse06": ["Here it lies within the valence band."]}, {"from_charge": "+2", "to_charge": "+1", "above_valence_edge_in_hse06_ev": 2.78, "below_conduction_edge_in_hse06_ev": 2.44}, {"from_charge": "+1", "to_charge": "+2", "above_valence_edge_in_hse06_ev": 0.0, "below_conduction_edge_in_hse06_ev": 5.22}, {"from_charge": "0", "to_charge": "+1", "above_valence_edge_in_hse06_ev": 1.61, "below_conduction_edge_in_hse06_ev": 3.61}, {"from_charge": "0", "to_charge": "−1", "above_valence_edge_in_hse06_ev": 3.91, "below_conduction_edge_in_hse06_ev": 1.31}, {"from_charge": "−1", "to_charge": "0", "above_valence_edge_in_hse06_ev": 1.86, "below_conduction_edge_in_hse06_ev": 3.37}], "u_by_charge_in_hse06_ev": {"+2": 0.12, "+1": 2.66, "0": -1.09}, "states_in_hse06": [{"charge": "+3", "unpaired_electrons": 0, "carriers": "on or beside the defect", "lowest_of_the_charges_tried_at_fermi_levels": "below 1.14 eV", "formation_energy_in_r2scan_ev": -1.77, "correction_included_in_hse06_ev": 1.36, "bonds_of_the_added_Ag": "O at 1.96, O at 1.98, O at 2.01, O at 2.04 Å", "other_minima": [{"uncorrected_energy_over_this_in_hse06_ev": 0.36, "unpaired_electrons": 2, "carriers": "some trapped elsewhere in the film"}], "unpaired_electrons_tried_in_either_method": [0, 2], "starts": {"HSE06": 2, "r²SCAN": 19}, "largest_force_ev_per_angstrom": 0.027, "relaxed_positions_of_atoms_that_moved_over_0.15_angstrom": {"O1": [3.84, 7.61, 1.48], "O2": [3.78, -0.33, 5.87], "O3": [8.65, 4.68, 6.61], "O6": [5.74, 9.07, 7.14], "O7": [9.05, 0.47, 0.68], "O8": [3.31, 8.65, 4.21], "O9": [7.49, 13.56, 3.65], "O11": [6.55, 11.75, 6.21], "O12": [6.07, 11.15, 3.54], "O14": [3.14, 2.78, 5.9], "O16": [0.93, 6.29, 1.25], "O17": [6.42, 7.93, 3.9], "O18": [9.63, 9.24, 11.4], "O21": [9.39, 7.28, 6.08], "O22": [3.92, 9.54, 9.71], "O23": [5.95, 3.08, 5.99], "O25": [3.8, 4.94, 2.41], "O26": [6.75, 2.06, 1.04], "O27": [11.48, 3.53, 6.59], "O28": [2.78, 8.95, 7.22], "O30": [9.11, 10.12, 3.31], "O32": [11.78, 6.49, 7.1], "O33": [5.92, 7.32, 10.07], "O34": [3.8, 5.69, 5.08], "O35": [9.75, 6.5, 3.43], "O36": [2.04, 3.48, 9.04], "O38": [7.1, 8.26, 1.02], "O39": [4.66, 4.32, 11.23], "O40": [4.03, 2.07, 3.04], "O44": [7.2, 4.98, 12.03], "O45": [1.0, 5.55, 4.31], "O46": [1.5, 11.15, 3.09], "O47": [2.72, 6.79, 10.05], "O48": [2.94, 0.73, 8.96], "O49": [0.0, 7.39, 9.54], "O50": [6.43, 10.82, 0.2], "O51": [6.56, 5.08, 3.31], "O52": [9.76, 3.75, 3.97], "O53": [10.02, 0.92, 3.57], "O54": [0.64, 0.52, 6.11], "O57": [2.05, 3.37, 11.88], "O58": [9.41, 6.57, 0.54], "O59": [11.54, 8.95, 2.57], "O60": [3.76, 1.35, 0.34], "O61": [0.99, 2.98, 3.21], "O62": [2.97, 6.05, 7.54], "Y64": [9.79, 3.32, 8.03], "Y65": [5.38, 9.56, 4.89], "Y66": [4.7, 6.7, 3.42], "Y67": [7.63, 3.85, 4.79], "Y68": [0.41, 2.7, 10.65], "Y72": [1.77, 8.69, 9.29], "Y73": [5.61, 3.87, 1.65], "Y76": [5.21, 0.48, 1.78], "Y83": [4.34, 4.43, 6.92], "Y84": [-0.24, 4.89, 2.41], "Y85": [10.07, 8.46, 4.41], "Y87": [1.68, 2.0, 7.47], "Y88": [2.08, 7.04, 5.78], "Y89": [11.27, 7.77, 11.87], "Y92": [2.89, 5.74, 0.52], "Y93": [13.51, 1.83, 1.91], "Y94": [2.34, 9.13, 2.17], "Y95": [10.77, 10.97, 10.63], "Y96": [3.7, 2.67, 10.17], "Y97": [8.21, 11.77, 4.75], "Y98": [7.77, 6.58, 7.35], "Y99": [2.71, 4.07, 4.08], "Y100": [5.1, 8.87, 0.14], "Y102": [10.56, 5.45, 5.58], "Y103": [4.88, 1.4, 4.98], "Y104": [2.73, -0.43, 10.96], "Y105": [8.13, 10.14, 1.36], "Ag106": [11.0, 10.79, 2.98]}}, {"charge": "+2", "unpaired_electrons": 1, "carriers": "on or beside the defect", "lowest_of_the_charges_tried_at_fermi_levels": "above 1.14 eV and below 1.26 eV", "formation_energy_in_r2scan_ev": -1.22, "correction_included_in_hse06_ev": 0.81, "bonds_of_the_added_Ag": "O at 2.07, O at 2.07, O at 2.21, O at 2.26 Å", "atoms_with_most_spin": [{"atom": "Ag106", "spin": 0.4}, {"atom": "O59", "spin": 0.2, "from_the_added_atom_angstrom": 2.1, "bonds": "Ag at 2.07, Y at 2.26, Y at 2.34, Y at 2.39 Å"}, {"atom": "O30", "spin": 0.16, "from_the_added_atom_angstrom": 2.3, "bonds": "Y at 2.15, Y at 2.17, Ag at 2.26, Y at 2.31 Å"}, {"atom": "O46", "spin": 0.14, "from_the_added_atom_angstrom": 2.2, "bonds": "Y at 2.20, Ag at 2.21, Y at 2.30, Y at 2.35 Å"}], "unpaired_electrons_tried_in_either_method": [1], "starts": {"HSE06": 1, "r²SCAN": 17}, "largest_force_ev_per_angstrom": 0.018, "relaxed_positions_of_atoms_that_moved_over_0.15_angstrom": {"O1": [3.84, 7.66, 1.5], "O2": [3.79, -0.33, 5.84], "O3": [8.6, 4.66, 6.63], "O4": [3.65, 10.55, 1.2], "O6": [5.76, 9.09, 7.11], "O7": [9.03, 0.49, 0.7], "O8": [3.28, 8.58, 4.24], "O9": [7.35, 13.57, 3.68], "O11": [6.53, 11.75, 6.2], "O12": [6.05, 11.12, 3.47], "O13": [8.19, 5.79, 9.35], "O14": [3.14, 2.7, 5.75], "O16": [0.9, 6.25, 1.26], "O17": [6.34, 7.87, 3.9], "O18": [9.61, 9.24, 11.44], "O21": [9.38, 7.28, 6.09], "O23": [5.9, 3.1, 6.03], "O25": [3.73, 4.92, 2.36], "O26": [6.71, 2.08, 1.02], "O28": [2.81, 9.1, 7.27], "O30": [8.93, 10.0, 3.39], "O33": [5.93, 7.39, 10.07], "O34": [3.69, 5.6, 5.07], "O35": [9.67, 6.49, 3.45], "O38": [7.06, 8.29, 1.03], "O39": [4.64, 4.35, 11.22], "O40": [3.99, 2.02, 3.04], "O45": [0.91, 5.46, 4.29], "O46": [1.65, 11.08, 3.23], "O47": [2.81, 6.87, 10.05], "O48": [2.92, 0.8, 8.93], "O50": [6.4, 10.84, 0.2], "O51": [6.49, 5.08, 3.29], "O52": [9.68, 3.75, 3.96], "O57": [1.92, 3.89, 10.96], "O58": [9.39, 6.58, 0.56], "O59": [11.55, 8.84, 2.55], "O60": [3.6, 1.49, 0.36], "O61": [0.96, 2.84, 3.06], "O62": [2.96, 6.24, 7.52], "Y64": [9.81, 3.3, 8.02], "Y65": [5.37, 9.56, 4.86], "Y66": [4.61, 6.67, 3.44], "Y67": [7.54, 3.87, 4.81], "Y70": [6.14, 5.06, 9.84], "Y73": [5.56, 3.89, 1.61], "Y76": [5.19, 0.53, 1.74], "Y80": [4.39, 10.87, 7.84], "Y83": [4.2, 4.4, 6.98], "Y84": [-0.34, 4.94, 2.43], "Y85": [10.09, 8.47, 4.4], "Y87": [1.69, 2.0, 7.34], "Y88": [2.01, 6.98, 5.76], "Y89": [11.26, 7.77, 11.9], "Y92": [2.87, 5.8, 0.47], "Y93": [13.51, 1.35, 2.2], "Y94": [2.31, 9.13, 2.21], "Y95": [10.75, 10.93, 10.67], "Y97": [8.2, 11.73, 4.74], "Y98": [7.73, 6.59, 7.35], "Y99": [2.65, 3.98, 4.0], "Y100": [5.06, 8.92, 0.13], "Y102": [10.51, 5.41, 5.61], "Y103": [4.91, 1.4, 4.96], "Y104": [2.7, -0.33, 10.9], "Y105": [8.09, 10.17, 1.42], "Ag106": [10.97, 10.8, 2.89]}}, {"charge": "+1", "unpaired_electrons": 0, "carriers": "on or beside the defect", "lowest_of_the_charges_tried_at_fermi_levels": "above 1.26 eV and below 3.38 eV", "formation_energy_in_r2scan_ev": -0.56, "correction_included_in_hse06_ev": 0.31, "bonds_of_the_added_Ag": "O at 2.13, O at 2.18, O at 2.42, Y at 3.25, Y at 3.40 Å", "other_minima": [{"uncorrected_energy_over_this_in_hse06_ev": 0.09, "unpaired_electrons": 0}], "unpaired_electrons_tried_in_either_method": [0, 2], "starts": {"HSE06": 2, "r²SCAN": 17}, "largest_force_ev_per_angstrom": 0.022, "relaxed_positions_of_atoms_that_moved_over_0.15_angstrom": {"O1": [3.82, 7.65, 1.48], "O2": [3.81, -0.33, 5.88], "O3": [8.61, 4.69, 6.59], "O4": [3.7, 10.52, 1.13], "O6": [5.8, 9.06, 7.11], "O7": [9.06, 0.49, 0.68], "O8": [3.3, 8.53, 4.25], "O11": [6.56, 11.73, 6.22], "O12": [5.92, 11.14, 3.5], "O14": [3.14, 2.69, 5.74], "O16": [0.88, 6.15, 1.16], "O17": [6.29, 7.81, 3.89], "O18": [9.63, 9.22, 11.42], "O22": [3.96, 9.6, 9.72], "O25": [3.71, 4.9, 2.33], "O26": [6.72, 2.08, 1.01], "O28": [2.84, 9.08, 7.27], "O30": [8.62, 9.83, 3.5], "O33": [5.94, 7.38, 10.06], "O34": [3.68, 5.57, 5.05], "O35": [9.68, 6.49, 3.43], "O38": [7.08, 8.29, 1.02], "O40": [4.02, 2.06, 3.02], "O45": [0.92, 5.46, 4.25], "O46": [1.92, 11.09, 3.28], "O47": [2.82, 6.85, 10.03], "O48": [2.94, 0.79, 8.91], "O50": [6.45, 10.83, 0.22], "O52": [9.66, 3.72, 3.92], "O57": [1.94, 3.85, 10.94], "O58": [9.39, 6.58, 0.55], "O59": [11.58, 8.81, 2.49], "O60": [3.63, 1.48, 0.34], "O61": [0.94, 2.81, 3.07], "Y64": [9.82, 3.34, 8.0], "Y65": [5.38, 9.52, 4.86], "Y66": [4.57, 6.66, 3.42], "Y72": [1.79, 8.7, 9.27], "Y76": [5.2, 0.52, 1.73], "Y80": [4.41, 10.86, 7.85], "Y84": [-0.35, 4.92, 2.41], "Y85": [10.14, 8.53, 4.29], "Y87": [1.7, 2.01, 7.32], "Y88": [2.02, 6.99, 5.74], "Y89": [11.29, 7.76, 11.9], "Y90": [11.02, 2.15, 4.78], "Y92": [2.87, 5.78, 0.44], "Y93": [13.54, 1.34, 2.22], "Y94": [2.32, 9.16, 2.23], "Y95": [10.77, 10.91, 10.66], "Y97": [8.19, 11.66, 4.72], "Y98": [7.75, 6.62, 7.32], "Y99": [2.64, 3.97, 3.99], "Y100": [5.08, 8.92, 0.13], "Y102": [10.5, 5.45, 5.56], "Y103": [4.92, 1.38, 4.94], "Y104": [2.71, -0.34, 10.89], "Y105": [8.16, 10.15, 1.45], "Ag106": [11.1, 10.94, 2.57]}}, {"charge": "0", "unpaired_electrons": 1, "carriers": "on or beside the defect", "formation_energy_in_r2scan_ev": 2.35, "bonds_of_the_added_Ag": "O at 2.17, Y at 2.96, Y at 3.08, Y at 3.15, Y at 3.49 Å", "atoms_with_most_spin": [{"atom": "Ag106", "spin": 0.42}], "unpaired_electrons_tried_in_either_method": [1], "starts": {"HSE06": 1, "r²SCAN": 18}, "largest_force_ev_per_angstrom": 0.03, "relaxed_positions_of_atoms_that_moved_over_0.15_angstrom": {"O1": [4.11, 7.74, 1.49], "O2": [3.24, 0.09, 6.28], "O3": [8.4, 4.78, 6.26], "O4": [3.58, 10.85, 1.13], "O5": [8.93, -0.1, 9.45], "O7": [8.85, 0.21, 0.86], "O8": [3.03, 8.29, 4.18], "O9": [6.67, 13.16, 3.58], "O10": [1.07, 9.5, 11.57], "O11": [6.32, 11.6, 6.28], "O12": [4.87, 10.84, 3.82], "O13": [8.39, 5.61, 9.02], "O15": [9.15, 10.42, 6.39], "O18": [9.55, 9.1, 11.26], "O19": [0.32, 8.71, 5.59], "O20": [7.82, 2.92, 9.47], "O22": [4.16, 9.67, 9.73], "O24": [5.18, 3.35, 8.61], "O25": [3.84, 4.87, 2.18], "O26": [7.94, 2.81, 0.87], "O27": [11.02, 3.54, 6.37], "O30": [7.89, 10.22, 3.85], "O34": [3.67, 5.46, 4.93], "O35": [9.5, 5.21, 3.42], "O37": [2.48, 1.7, -0.09], "O38": [7.16, 8.12, 0.95], "O39": [4.74, 4.61, 11.04], "O40": [3.7, 1.86, 3.0], "O41": [-0.64, 4.03, 9.46], "O42": [10.61, 3.63, 0.9], "O43": [6.13, 0.1, 9.2], "O44": [7.27, 5.29, 11.71], "O45": [0.88, 5.37, 4.17], "O46": [1.64, 10.79, 3.22], "O47": [3.04, 7.14, 10.05], "O48": [3.48, 0.89, 8.87], "O50": [6.33, 10.77, 0.47], "O52": [9.26, 2.17, 4.1], "O53": [11.4, 1.03, 0.79], "O55": [8.69, 1.68, 6.97], "O56": [0.07, 9.98, 8.63], "O57": [1.87, 4.38, 10.89], "O58": [9.7, 6.28, 0.62], "O59": [9.71, 8.37, 2.57], "O60": [5.34, 1.86, 0.27], "O61": [0.84, 2.72, 2.99], "O63": [0.23, 1.29, 8.95], "Y64": [9.43, 3.64, 7.93], "Y67": [7.46, 3.66, 4.55], "Y68": [0.58, 2.55, 10.71], "Y69": [8.01, 6.53, 2.33], "Y70": [6.31, 4.96, 9.58], "Y72": [1.9, 8.97, 9.55], "Y73": [5.84, 3.89, 1.25], "Y75": [7.67, 10.21, 8.03], "Y76": [5.31, 0.43, 2.23], "Y78": [8.29, 7.35, 10.51], "Y79": [7.47, 0.97, 10.92], "Y80": [4.48, 10.71, 7.68], "Y81": [6.58, 1.91, 7.84], "Y82": [10.5, 11.78, 7.64], "Y84": [-0.13, 5.1, 2.16], "Y85": [9.77, 9.04, 4.66], "Y86": [9.01, 4.38, -0.38], "Y87": [1.97, 1.62, 7.43], "Y89": [11.19, 7.82, 11.93], "Y90": [11.29, 2.13, 4.89], "Y93": [13.39, 1.04, 1.97], "Y94": [2.48, 9.08, 2.1], "Y95": [10.7, 10.92, 10.76], "Y96": [3.61, 3.04, 10.09], "Y97": [8.12, 12.09, 4.96], "Y99": [2.68, 3.83, 3.74], "Y100": [5.28, 8.79, 0.01], "Y101": [9.65, 1.96, 1.9], "Y104": [4.21, 0.1, 10.79], "Y105": [8.26, 9.87, 1.58], "Ag106": [11.01, 10.89, 2.72]}}, {"charge": "−1", "unpaired_electrons": 0, "carriers": "on or beside the defect", "lowest_of_the_charges_tried_at_fermi_levels": "above 3.38 eV", "formation_energy_in_r2scan_ev": 4.41, "correction_included_in_hse06_ev": -0.16, "bonds_of_the_added_Ag": "O at 2.25, Y at 2.86, Y at 2.99, Y at 3.09, Y at 3.24, Y at 3.42 Å", "unpaired_electrons_tried_in_either_method": [0], "starts": {"HSE06": 1, "r²SCAN": 20}, "largest_force_ev_per_angstrom": 0.017, "relaxed_positions_of_atoms_that_moved_over_0.15_angstrom": {"O2": [3.25, 0.08, 6.28], "O3": [8.4, 4.77, 6.29], "O4": [3.59, 10.81, 1.1], "O5": [8.92, -0.1, 9.42], "O7": [8.84, 0.23, 0.79], "O8": [3.05, 8.26, 4.18], "O9": [6.66, 13.13, 3.56], "O10": [1.08, 9.49, 11.55], "O11": [6.33, 11.59, 6.27], "O12": [4.84, 10.84, 3.81], "O13": [8.39, 5.61, 9.04], "O15": [9.15, 10.38, 6.4], "O18": [9.56, 9.11, 11.27], "O20": [7.84, 2.91, 9.45], "O22": [4.15, 9.64, 9.73], "O24": [5.19, 3.32, 8.61], "O25": [3.82, 4.85, 2.17], "O26": [7.92, 2.81, 0.86], "O27": [11.03, 3.54, 6.39], "O30": [7.8, 10.16, 3.86], "O35": [9.49, 5.27, 3.44], "O37": [2.48, 1.69, -0.08], "O38": [7.17, 8.15, 0.97], "O39": [4.74, 4.61, 11.03], "O40": [3.68, 1.85, 2.99], "O41": [-0.64, 4.05, 9.48], "O42": [10.61, 3.64, 0.92], "O43": [6.11, 0.11, 9.18], "O44": [7.27, 5.3, 11.7], "O45": [0.87, 5.37, 4.16], "O46": [1.7, 10.76, 3.21], "O47": [2.98, 7.1, 10.01], "O48": [3.43, 0.86, 8.87], "O50": [6.34, 10.79, 0.47], "O52": [9.19, 2.33, 4.09], "O53": [11.4, 1.05, 0.73], "O55": [8.73, 1.67, 6.92], "O56": [0.07, 9.98, 8.62], "O57": [1.88, 4.37, 10.88], "O58": [9.7, 6.28, 0.61], "O59": [9.63, 8.29, 2.59], "O60": [5.32, 1.87, 0.25], "O61": [0.82, 2.68, 3.02], "O63": [0.19, 1.33, 8.93], "Y64": [9.46, 3.63, 7.94], "Y67": [7.45, 3.68, 4.55], "Y68": [0.57, 2.55, 10.71], "Y69": [8.0, 6.57, 2.35], "Y70": [6.32, 4.94, 9.58], "Y72": [1.89, 8.97, 9.54], "Y73": [5.85, 3.89, 1.24], "Y75": [7.66, 10.21, 8.01], "Y76": [5.29, 0.43, 2.22], "Y78": [8.27, 7.36, 10.53], "Y79": [7.46, 0.97, 10.9], "Y80": [4.47, 10.71, 7.68], "Y81": [6.61, 1.9, 7.8], "Y82": [10.5, 11.77, 7.62], "Y84": [-0.16, 5.13, 2.17], "Y85": [9.73, 9.02, 4.65], "Y86": [9.02, 4.39, -0.37], "Y87": [1.96, 1.63, 7.42], "Y89": [11.19, 7.83, 11.91], "Y90": [11.21, 2.11, 4.88], "Y93": [13.35, 1.0, 1.97], "Y94": [2.47, 9.08, 2.09], "Y95": [10.69, 10.93, 10.75], "Y96": [3.61, 3.03, 10.09], "Y97": [8.18, 12.07, 4.87], "Y99": [2.66, 3.8, 3.74], "Y100": [5.3, 8.82, 0.04], "Y101": [9.65, 1.93, 1.9], "Y104": [4.2, 0.09, 10.78], "Y105": [8.31, 9.91, 1.62], "Ag106": [10.94, 11.1, 3.09]}}]}